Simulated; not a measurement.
{"formula": "RbCu(SeO4)2", "space_group": "C2/m", "property": "refractive index and optical absorption", "method": {"name": "r²SCAN by independent particles, moved to HSE06's gap, without excitons, local fields, phonons or spin–orbit coupling", "program": "dft"}, "notes": ["The onsets share the error of HSE06's gap. In our one test on a compound with trivalent Cu, Ag or Au, the mixed-valent AgO, HSE06's gap was a few tenths of an eV narrower than the measured one, though it often overstates other metals' gaps between d levels.", "Coordinates of k are in the reciprocal axes of the conventional cell.", "The remaining notes are on the crystal's structure and ground state.", "In our tests on oxides and fluorides of Cu or Ag that is beyond divalent, the gap in r²SCAN was typically 45 to 65% narrower than HSE06's, which may itself be too wide."], "caution": "Some of these results are doubtful; see the notes after them.", "values": {"refractive_index_at_long_wavelengths": 1.98, "electronic_permittivity": 3.91, "refractive_index_at_589_nm": 2.26, "refractive_index_at_589_nm_by_polarisation": {"at 21° from c": 1.73, "at 48° from a": 2.44, "along b": 2.52}, "birefringence_at_long_wavelengths": 0.421, "birefringence_at_589_nm": 0.788, "abbe_number": null, "onset_of_direct_absorption_at_1_per_μm_eV": 2.3, "onset_above_band_gap_eV": 0.26, "onset_of_direct_absorption_at_10_per_μm_eV": 2.48, "direct_absorption_at_589_nm_per_μm": 0, "efficiency_of_an_ideal_solar_cell_0.5_μm_thick_by_direct_absorption_percent": 13.9}, "structure": {"cell": {"a": 10.728, "b": 5.139, "c": 7.524, "beta": 117.06}, "sites": [["Rb", "2a", 0, 0, 0], ["Cu", "2d", 0, 0.5, 0.5], ["Se", "4i", 0.1905, 0, 0.6455], ["O", "4i", 0.1793, 0, 0.4249], ["O", "4i", 0.3441, 0, 0.8337], ["O", "8j", 0.105, 0.2562, 0.6861]], "relaxed_in": "r²SCAN", "starting_structure": "a calculated one, made by putting other elements into a structure from the Materials Project or the Crystallography Open Database and relaxing it with the learned potential PET-OMat"}, "ground_state": {"method": "r²SCAN", "program": "dft", "energy_above_hull_meV_per_atom": 50, "magnetic_order": "none"}, "notes_on_the_results": {"notes": ["The shift to HSE06's gap, of 1.16 eV, is probably set by d or f levels. It would then be false for the other transitions, and this spectrum far from the real one.", "Every transition is moved up by 1.16 eV, which makes the least direct gap 2.30 eV, as in HSE06. The band gap in HSE06 is 2.04 eV, and without phonons nothing is absorbed between the two.", "The transition across r²SCAN's least direct gap, at a point near k = (0, 0.49, 0.5), is weak: its Kane energy 2|p|²/m is 0.01 eV, as a mean over polarisations. No transition at that point up to 3.0 eV higher has a mean Kane energy of 1 eV.", "Some polarisation reaches 1 per μm at 2.30 eV, and at 3.13 eV all of them do, a spread of 0.83 eV. The first polarisation lies nearly perpendicular to the bc plane and the last at 10° from c, 88° apart.", "Up to 9 eV, the mean ε₂, smoothed by 0.1 eV, has peaks of 3.4 at 3.1 eV, 2.1 at 4.6 eV and 2.0 at 7.8 eV.", "The mean index rises by 0.5074 from 656 to 486 nm, for an Abbe number of 2.5, which doesn't count, since the crystal absorbs at or near those wavelengths.", "Sunlight (AM1.5G) offers 13.6 mA/cm² above the band gap of 2.04 eV, of which a film 500 nm thick on a mirror, with no reflection at its front, absorbs 8.7 by direct transitions. With only the radiative loss of a perfect absorber with that gap, a film's efficiency would be 13.9%. That is as uncertain as the absorption near the edge.", "The shift exceeds the gap that it corrects, so the strength of the absorption near the edge is uncertain. Local fields, which are strong in a molecule or a molecular ion, would lower the index most along its bonds, and can halve the birefringence.", "If this gap lies between the filled and the empty d levels of Cu, HSE06 may overstate it, since in pyrite it sets such levels over 1 eV farther apart than GW does (Zhang and Jiang, 2021, Front. Chem. 9, 747972). The onsets would then be too high, and the index too low.", "In hindsight, the test on AgO probably shows no error of HSE06's."], "on_the_method": {"known_error": "In our test on pyrite, in which so large a shift was set by d levels, this method put the edge of absorption over 1 eV too high."}}, "run_times": {"this_property": ["HSE06 single point with band energies (12 atoms, 100 k-points, bands at 7 k-points): 47 s on 16 vCPUs (Intel Xeon).", "r²SCAN single point with independent-particle optics (12 atoms, 192 k-points, 96-point k-mesh for the optics, 93 bands, k·p interpolation between the k-points): 89 s on 4 vCPUs (Intel Xeon).", "r²SCAN single point with independent-particle optics (12 atoms, 192 k-points, 1 k-point for the optics, 17 empty bands): 49 s on 4 vCPUs (Intel Xeon).", "Together these used 22 vCPU-minutes."]}}